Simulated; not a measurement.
{"formula": "MgTi3Ir4", "space_group": "R-3m", "property": "relaxed structure and formation energy", "method": {"name": "r²SCAN", "program": "our DFT code", "known_error": "On alloys and other crystals with few anions or none in our tests, it missed measured formation enthalpies by 0.05 eV per atom and volumes by 1.5% on average. Its competing phases and elements may have used any of our builds. Put on one zero, their energies agreed within 0.13 meV per atom in nine of ten, but about one magnetic run in fifty ended in another state."}, "notes": ["A learned potential took the relaxation's first steps, and DFT finished it. No distortion of lower symmetry was looked for, except any that an order of spins or orbitals brings, so the crystal may be unstable against one.", "The values with spin–orbit coupling rest on a further run, with no atom moved and the spins started along c. All the others leave it out. In our tests on six compounds, our DFT code and VASP differed by 0.01 eV per atom on average in the coupling's effect on the formation energy.", "The hull is built from a list of measured and predicted phases of these elements, in the same method. Most of those were relaxed by a learned potential and then loosely by DFT, which in a few left the potential's cell as it was.", "In our tests the cohesive energies of 22 transition metals missed by 0.4 eV per atom on average, and a compound carries its elements' errors in proportion.", "The states at the Fermi level are averaged over about 0.1 eV.", "A label such as Ti1 counts that element's sites, in the structure's order.", "The formation energy is relative to hcp Mg, ω-Ti (lower in r²SCAN than its usual form) and fcc Ir.", "Our list of phases has no other structure of this formula, so none was compared.", "The magnetic orders were compared without spin–orbit coupling, which is strong on Ir, and can change which is lowest."], "caution": "Some of these results are doubtful; see the notes after them.", "structure": {"cell": {"a": 4.386, "c": 21.456}, "sites": [["Mg", "3a", 0, 0, 0], ["Ti", "3b", 0, 0, 0.5], ["Ti", "6c", 0, 0, 0.2528], ["Ir", "6c", 0, 0, 0.1287], ["Ir", "6c", 0, 0, 0.3783]], "relaxed_in": "r²SCAN", "before_relaxation": {"source": "a calculated one from the Alexandria database", "space_group": "R-3m", "cell": {"a": 4.408, "c": 21.568}, "sites": [["Mg", "3a", 0, 0, 0], ["Ti", "3b", 0, 0, 0.5], ["Ti", "6c", 0, 0, 0.2527], ["Ir", "6c", 0, 0, 0.1289], ["Ir", "6c", 0, 0, 0.3782]]}}, "values": {"formation_energy_eV_per_atom": -0.853, "energy_above_hull_meV_per_atom": 56, "cohesive_energy_eV_per_atom": 6.39, "band_gap_eV": 0.0, "states_at_fermi_level_per_eV_per_atom": 0.74, "unenhanced_sommerfeld_coefficient_mJ_per_K2_per_mol_of_atoms": 1.74, "density_g_per_cm3": 13.06, "volume_Å3_per_atom": 14.89, "magnetic_order": "ferromagnetic", "kind_of_order_is_decided_in_this_method": true, "net_moment_μB_per_formula_unit": 1.73, "formation_energy_with_spin_orbit_eV_per_atom": -0.84, "band_gap_with_spin_orbit_eV": 0.0, "states_at_fermi_level_with_spin_orbit_per_eV_per_atom": 0.79, "dimensions_of_bonding": 3, "is_polar": false, "nearest_neighbours_Å": {"Ti–Ir": 2.61, "Mg–Ir": 2.71}, "neighbours": {"Mg": "8 Ir (6 at 2.71 and 2 at 2.76 Å) and 6 Ti at 3.07 Å", "Ti1": "8 Ir (2 at 2.61 and 6 at 2.66 Å) and 6 Ti at 3.13 Å", "Ti2": "8 Ir at 2.65 to 2.74 Å, 3 Mg at 3.07 Å and 3 Ti at 3.13 Å", "Ir1": "7 Ti (4 at 2.66 and 3 at 2.74 Å), 1 Mg at 2.76 Å and 6 Ir (3 at 3.01 and 3 at 3.11 Å)", "Ir2": "5 Ti (1 at 2.61, 3 at 2.65 and 1 at 2.69 Å), 3 Mg at 2.71 Å and 6 Ir (3 at 3.11 and 3 at 3.18 Å)"}, "lowest_mixture_of_other_formulas": [{"formula": "TiIr", "space_group": "Cmmm", "share_of_atoms": 0.5, "formation_energy_eV_per_atom": -0.957, "structure_is_from": "OQMD"}, {"formula": "MgTiIr2", "space_group": "Fm-3m", "share_of_atoms": 0.5, "formation_energy_eV_per_atom": -0.861, "structure_is_from": "the Materials Project"}], "energy_above_that_mixture_meV_per_atom": 56}, "notes_on_the_results": {"notes": ["In a separate calculation of its elastic constants at 0 K, a strain lowered the structure's energy, so it came out mechanically unstable. These values are for it undistorted.", "DFT often gives a metal weak moments that the real one lacks, so this one's may not be real."]}, "run_times": {"relaxation_and_ground_state": ["The learned potential PET-MAD, first guess at the structure, which DFT may not use (8 atoms): 16 s on 4 vCPUs (AMD EPYC).", "Our DFT code, r²SCAN single point, 35 runs: from 6 s (8 atoms, 256 k-points, light settings) to 23 s (16 atoms, 128 k-points, spin-polarised, light settings) on 4 vCPUs (AMD EPYC), summing to 9.1 min.", "Our DFT code, r²SCAN single point, 15 runs (spin-polarised): from 9 s to 18 s (both of those: 16 atoms, 128 k-points, light settings) on 16 vCPUs (AMD EPYC), summing to 3.0 min.", "Our DFT code, r²SCAN relaxation, 2 runs (8 atoms): 11 s (338 k-points, spin-polarised, 5 steps) and 12 s (864 k-points, 4 steps) on 16 vCPUs (AMD EPYC).", "Our DFT code, r²SCAN single point with band energies (8 atoms, 864 k-points, bands at 180 k-points, spin-polarised): 18 s on 16 vCPUs (AMD EPYC).", "Our DFT code, r²SCAN single point with density of states (8 atoms, 196 k-points, 1,568-point k-mesh for the density of states, spin-polarised): 11 s on 16 vCPUs (AMD EPYC).", "Our DFT code, r²SCAN+SOC single point with density of states (8 atoms, 196 k-points, 1,568-point k-mesh for the density of states): 27 s on 16 vCPUs (AMD EPYC).", "Together these used 1.8 vCPU-hours."]}}